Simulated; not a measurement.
{"formula": "GaTaSe2", "space_group": "P-6m2", "property": "Bader charges", "method": {"name": "r²SCAN, with Bader's analysis of the density", "program": "our DFT code", "known_error": "In our tests on over 100 crystals, our DFT code's and VASP's mean charges of an element differed by 0.01 e in the median, and by about 0.3 e at most, in perchlorates, where our DFT code's match a calculation with all the electrons."}, "notes": ["A Bader charge is not an oxidation state: in a salt it's usually smaller, and in an alloy it also counts how the atoms share the space.", "Our own script averages the atoms' charges, and gives any maximum of the density on a bond between two like atoms of a non-metal or metalloid to those atoms.", "Electrons between the atoms, as in an electride, count as an atom's unless the density has a maximum there.", "The values leave out spin–orbit coupling."], "values": {"mean_charges_e": {"Ga": 0.27, "Ta": 1.52, "Se": -0.9}, "mean_basin_volumes_Å3": {"Ga": 26.9, "Ta": 14.0, "Se": 25.1}}, "structure": {"cell": {"a": 3.41, "c": 9.047}, "sites": [["Ga", "1a", 0, 0, 0], ["Ta", "1d", "1/3", "2/3", 0.5], ["Se", "2g", 0, 0, 0.3154]], "relaxed_in": "r²SCAN", "starting_structure": "a calculated one from the Alexandria database"}, "ground_state": {"method": "r²SCAN", "program": "our DFT code", "energy_above_hull_meV_per_atom": 160, "magnetic_order": "none"}, "run_times": {"this_property": ["Our DFT code, r²SCAN single point with Bader charges (4 atoms, 2,888 k-points): 35 s on 4 vCPUs (AMD EPYC)."]}}